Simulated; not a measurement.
{"formula": "Cs2MnF6", "space_group": "Fm-3m", "property": "magnetic ordering temperature, exchange couplings and magnons", "method": {"name": "r²SCAN+U (U = 1.7 eV on Mn) fit to collinear orders' energies, with a classical Monte Carlo", "program": "The DFT code and UppASD 6.0.2", "known_error": "On oxides and fluorides with a U it was mostly too low, and came within a quarter of the measured ordering temperature for 7 of 9 in our first test but only 1 of 11 in a second, where it gave 0.1 to 2 times the measured one, and it was far too high for a ferromagnetic iodide."}, "notes": ["These values belong to the calculated collinear order, which may well not be the real one, and another order would have others.", "The couplings are from the energies of collinear orders, with the relaxed crystal held. 10 runs were made, in cells of up to 36 atoms. The k-meshes have 16 to 36 points.", "The model leaves out anisotropy, which can hold a collinear order against a small gain.", "The Curie–Weiss temperature is much rougher than an ordering temperature, and can have the wrong sign where couplings compete.", "A coupling's neighbours are the number of such pairs that an atom of its first site has, on average.", "With the same couplings, quantum spins S would have mean-field and Curie–Weiss temperatures (S + 1)/S times as large as these classical ones.", "With a U the couplings and magnons may still be too strong. Classical spins order too low, which can hide that in the temperature.", "The remaining notes are on the crystal's structure and ground state.", "In our tests on five chlorides and bromides, the gap in r²SCAN with a U was up to 1.5 eV too narrow. We have tested no fluoride, whose gap may be several eV too narrow.", "r²SCAN+U can choose the wrong magnetic order, or give one to a crystal that really has none."], "caution": "Some of these results are doubtful; see the notes after them.", "values": {"curie_temperature_K": null, "mean_field_temperature_K": null, "curie_weiss_temperature_K": -0.67, "model_keeps_the_order": false, "magnon_bandwidth_meV": null, "mean_spins_with_what_they_induce_μB": {"Mn": 3.0}, "chief_couplings": [{"pair": "Mn–Mn", "distance_Å": 6.33, "neighbours": 12, "J_meV": -0.01}]}, "structure": {"cell": {"a": 8.945}, "sites": [["Cs", "8c", 0.25, 0.25, 0.25], ["Mn", "4a", 0, 0, 0], ["F", "24e", 0.203, 0, 0]], "relaxed_in": "r²SCAN+U (U = 1.7 eV on Mn)", "starting_structure": "a calculated one from the Materials Project"}, "ground_state": {"method": "r²SCAN+U", "program": "dft", "energy_above_hull_meV_per_atom": 0, "magnetic_order": "ferromagnetic", "kind_of_order_is_decided_in_this_method": false}, "notes_on_the_results": {"notes": ["They are fitted to E = −Σ J e·e over pairs of unit vectors, so a positive J favours parallel spins. There are 2 couplings, out to 8.9 Å, which take in those of longer bonds. Of the couplings, 1 is too small to tell from none, and taken as none. The fit misses the energies by 0.00 meV per spin, where those energies span 0.12 meV per spin. One of the orders lies 0.12 meV per spin below the calculated order.", "All of one atom's couplings add up to: Mn −0.17 meV.", "Cooled in UppASD, the model ends in a spiral or canted state, 0.12 meV per spin below this order. In that state the Mn–Mn pairs at 6.33 Å that are parallel in this order have a mean cosine of −0.33.", "In a classical Monte Carlo (UppASD) the cooled state orders at 0.08 K, against 0.22 K in mean field. Since that state isn't the collinear order that was calculated, neither of its temperatures is given as a value. In one direction its order has next to no stiffness, since its layers or chains are hardly coupled or since couplings cancel, and a lone layer or chain of such spins never quite orders. So the Monte Carlo's figure is only an estimate: the temperature at which the order spreads across the finite sample that was simulated, or across one of its layers. Whether and where the real crystal orders would depend on its anisotropy and on quantum fluctuations, which are left out.", "The remaining notes are on the crystal's structure and ground state.", "The magnetic order is undecided, since the lowest states are too close to rank with confidence.", "The gap depends on the order: in r²SCAN+U and on the same k-points, another state, with opposed spins and no net moment, has a gap that is 0.12 eV wider."]}, "run_times": {"this_property": ["r²SCAN+U single point, 6 runs (spin-polarised): from 15 s (18 atoms, 36 k-points) to 28 s (36 atoms, 16 k-points) on 4 vCPUs (AMD EPYC), summing to 1.9 min.", "r²SCAN+U single point, 4 runs (36 atoms, spin-polarised): from 10 s (16 k-points) to 17 s (18 k-points) on 16 vCPUs (AMD EPYC), summing to 50 s.", "UppASD, classical Heisenberg Monte Carlo temperature scan with the model's ground state (1 spin and 6 couplings per cell, supercells of some thousands of spins): 38 s on 16 vCPUs (AMD EPYC).", "Together these used 31 vCPU-minutes."]}}